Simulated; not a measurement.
{"step": "Al(C2H5)3Cl* → Al(C2H5)2Cl* + C2H5*", "face": "RuAl(110)", "about": "Part of a network of reactions for the thermal atomic layer deposition of RuAl on itself. The slab was cut from the crystal at rev-vdW-DF2's lattice (a = 2.993 Å), and is 6.3 Å thick, with its lowest 50% of atoms held and Al and Ru outermost. In rev-vdW-DF2 its surface energy is 42% above that of the lowest face that was tried, (100), at chemical potentials midway between those of the film's equilibria with its two neighbouring solids. In rev-vdW-DF2's tests of this slab with Cl, CO and an adatom, a finer k-mesh than the energies' moved an energy of adsorption by up to 0.007 eV (0.4%), a wider cell (where the site was the same) by 0.01 eV (0.6%), and more held layers by 0.05 eV (2.7%), where the percentages are of those energies' mean size. The clean slab has no moment in rev-vdW-DF2, but r²SCAN+rVV10 has a magnetic state that is 1 meV an atom lower, which isn't used.", "method": "Plane-wave PAW DFT in our DFT code. rev-vdW-DF2 made the structures and vibrations, from starts that learned potentials proposed, and r²SCAN+rVV10, optB88-vdW and RPBE are single points on those structures. optB88-vdW is close kin to rev-vdW-DF2, so their agreement shows little, and RPBE has no dispersion, so it binds large fragments too weakly. A star marks what is adsorbed. Each fragment is alone in its cell on a clean face, where a film that grows is crowded and rough. Energies are electronic, with no zero-point energy unless they say so. The slab is Al32Ru32, with its lowest 32 atoms held, in a cell of 1.01 nm² by 27.5 Å, with a dipole correction. Its k-mesh is 2×2 shifted for structures and 3×3 for energies, which are extrapolated from a Gaussian smearing of 0.2 eV. Each energy had a search for lower electronic states. rev-vdW-DF2's also tested for a magnet, and the other methods have spin only where it found one. Wavenumbers are with the slab held still, so by the reduced mass the stretch of a bond to one of its atoms is too low, by up to about half where that atom is much the lighter. Reactants and products are each at their lowest found, and apart, from runs that aren't among those timed here. Atoms count as bonded within 1.22 times the sum of their covalent radii plus 0.1 Å, and hollows of different stacking aren't told apart.", "search": "The learned potential PET-MAD began 18 scans and 40 guesses with the bonds half made, and refined the lowest, which it also tried at 24 other places. Another learned potential climbed from 32 copies of the lowest tops. DFT tried 3 of the lowest paths, and a lower one may exist. Moves between sites and conformers are taken to be faster than the step. One calculator jumped between all these structures, which is the likely cause of any warning on its trajectory's energy.", "known_errors": ["Against 15 barriers of small molecules on Ru, Rh, Ir and NiAl, derived from measurements (three are those of functionals that match molecular beams, one of them RPBE), the mean absolute error was 0.41 eV (46% of the mean size) in rev-vdW-DF2, 0.50 (55%) in r²SCAN+rVV10, 0.35 (39%) in optB88-vdW and 0.16 (18%) in RPBE. On average rev-vdW-DF2 put the 7 from the gas 0.56 eV (77%) too low, the 5 splittings on the surface 0.29 eV (31%) too low and the 3 recombinations 0.28 eV (22%) too high. In rev-vdW-DF2, 29 differences between them of over 0.2 eV (0.87 on average) were 58% off, and 86% had the right sign. So rev-vdW-DF2 missed our pass mark (0.2 eV and 25%, with differences under 50% off and 85% right in sign). RPBE met it. Trends between faces are barely tested. No measured case had a halogen, a precursor or a large ligand, or was on Mo or a silicide.", "In all 26 whole reactions that were checked against tabulated enthalpies (of metal halides, carbonyls and RuO₄), all four methods put the way from the gaseous precursor to the film too far uphill, by a mean 1.6 to 1.9 eV a molecule (47% to 57% of the mean size). Their spread doesn't show this error, and how it's shared among the steps is unknown.", "A random 162 steps were searched again on PET-MAD alone, about three times as hard and from another seed. In rev-vdW-DF2 its top was over 0.1 eV lower (about 14% of a typical barrier) in 24, and that much higher in 11. Only 10 of the lower ones were converged saddles that lead to the products, and those were at most 0.5 eV lower.", "As a test of the program alone, VASP made r²SCAN+rVV10 single points on the same structures for 1099 steps of smaller fragments without spin. Its barriers differed from our DFT code's by a mean 0.004 eV (0.6% of their mean size), and by at most 0.03."], "outcome": "The top is a saddle that was converged on DFT's forces, with a negative curvature along its mode. DFT relaxations from its two sides gave the structures before and after it. Those could stop at 0.05 eV/Å, so either may be a shelf and no true minimum.", "top_above_the_reactants_eV": {"rev-vdW-DF2": 0.42, "r²SCAN+rVV10": 0.54, "optB88-vdW": 0.25, "RPBE": 0.29, "range": "0.29 eV, 77% of their mean size (0.29 eV without RPBE)"}, "reaction_energy_eV": {"rev-vdW-DF2": -1.31, "r²SCAN+rVV10": -1.59, "optB88-vdW": -1.17, "RPBE": -0.98, "range": "0.61 eV, 48% of their mean size (0.42 eV without RPBE)", "signs": "agree"}, "rates": {"about": "By transition-state theory, at kT/h over the highest in free energy of the top and the two sides, with no tunnelling, diffusion or count of equivalent paths. Where two fragments meet, a constant is per site, and is to be multiplied by both coverages. The adsorbate's atoms vibrate harmonically on a rigid slab, with imaginary modes and those under 50 cm⁻¹ raised to that, which understates the entropy of what is loosely bound.", "°C": [200, 300, 400], "forward": {"rev-vdW-DF2_zero_point_change_to_the_top_eV": 0.01, "rev-vdW-DF2_prefactor_over_the_top_at_300_°C_per_s": "4.4e+12", "log10_rate_constant_per_s": {"rev-vdW-DF2": [8.0, 8.8, 9.4], "r²SCAN+rVV10": [6.7, 7.8, 8.5], "optB88-vdW": [9.8, 10.3, 10.7], "RPBE": [9.4, 10.0, 10.4], "range": [3.1, 2.5, 2.2], "range_without_RPBE": [3.1, 2.5, 2.2]}}, "backward": {"rev-vdW-DF2_zero_point_change_to_the_top_eV": 0.08, "rev-vdW-DF2_prefactor_over_the_top_at_300_°C_per_s": "2.0e+14", "log10_rate_constant_per_s": {"rev-vdW-DF2": [-5.0, -1.6, 0.8], "r²SCAN+rVV10": [-9.3, -5.1, -2.2], "optB88-vdW": [-1.8, 1.0, 3.1], "RPBE": [-0.1, 2.5, 4.3], "range": [9.2, 7.6, 6.5], "range_without_RPBE": [7.5, 6.1, 5.3]}}}, "in_rev-vdW-DF2": {"apart": {"Al(C2H5)3Cl*": "Al to 1 Al and 1 Ru; C to 2 Ru; H to 1 Ru; Cl to 1 Al and 2 Ru", "Al(C2H5)2Cl*": "Al to 1 Al and 2 Ru; C to 1 Ru; Cl to 1 Ru", "C2H5*": "C to 1 Al and 2 Ru; H to 1 Ru (×2); C to 1 Ru"}, "along_the_path": {"before": {"eV_against_the_top_on_the_structures_mesh": -0.19, "parting_Al1–C9_Å": 2.45, "bonded": "C to 1 Ru; Cl to 1 Ru"}, "top": {"eV_against_the_top_on_the_structures_mesh": 0.0, "parting_Al1–C9_Å": 2.94, "bonded": "C to 1 Ru; Cl to 1 Ru"}, "after": {"eV_against_the_top_on_the_structures_mesh": -0.88, "parting_Al1–C9_Å": 3.9, "bonded": "Al to 1 Al and 1 Ru; C to 2 Ru; H to 1 Ru; Cl to 1 Al and 1 Ru"}}, "at_the_top": {"bonds_to_the_slab_Å": {"C9–Ru(s)": [2.17], "Cl23–Ru(s)": [2.55]}, "own_bonds_Å": {"Al1–C2": 1.97, "C2–C5": 1.54, "C9–C12": 1.53, "Al1–C16": 1.98, "C16–C19": 1.53, "Al1–Cl23": 2.22}, "bader_charge_e": -0.33, "bader_charges_e": {"Al1": 2.21, "C2": -0.67, "C5": 0.04, "C9": -0.18, "C12": 0.03, "C16": -0.68, "C19": 0.02, "Cl23": -0.77}, "work_function_eV": {"clean": 4.91, "with_it": 4.2}, "d_band_centre_of_the_bonded_atoms_when_clean_eV": -0.83, "largest_move_of_a_slab_atom_Å": 0.13, "wavenumbers_cm-1": "64i 42 44 50 59 68 89 97 117 124 125 151 168 180 211 223 242 259 280 294 373 431 513 569 605 640 654 826 884 901 906 934 938 972 982 995 1066 1168 1178 1194 1200 1212 1327 1342 1366 1369 1372 1391 1393 1419 1425 1432 1442 1455 2675 2784 2862 2881 2899 2901 2923 2944 2947 2951 2965 2976 2983 2991 2992", "structure_Å": "Al1 0.00 0.00 3.48; C2 0.45 1.39 4.79; H3 0.83 0.85 5.68; H4 -0.47 1.89 5.13; C5 1.49 2.43 4.34; H6 1.12 3.05 3.50; H7 2.42 1.96 3.99; H8 1.75 3.13 5.15; C9 -1.67 2.06 2.21; H10 -0.74 2.57 2.50; H11 -1.58 0.97 2.45; C12 -2.82 2.61 3.04; H13 -2.62 2.52 4.12; H14 -2.98 3.68 2.83; H15 -3.77 2.09 2.83; C16 -1.35 -1.45 3.47; H17 -1.21 -1.95 4.45; H18 -1.03 -2.20 2.72; C19 -2.83 -1.11 3.29; H20 -3.48 -1.99 3.40; H21 -3.18 -0.33 3.99; H22 -3.03 -0.70 2.26; Cl23 1.92 -0.69 2.61; Ru(s) -1.77 1.95 0.05; Ru(s) 1.63 -0.51 0.09"}}, "doubts": ["Some of these results are doubtful; see the notes after them."], "notes_on_the_results": {"doubts": ["Al(C2H5)3Cl* is 0.15 eV higher in rev-vdW-DF2 in the lowest pose found with no bond past the usual limit."]}, "run_times": ["a search for a fragment's poses with the learned potential PET-MAD (87 atoms): 1,164 s on 16 vCPUs (Intel Xeon).", "a search for a step's saddles with the learned potential PET-MAD (87 atoms): 1,674 s on 16 vCPUs (Intel Xeon).", "rev-vdW-DF2 search for a saddle and its ends in our DFT code, with the learned potential PET-MAD choosing the steps, 2 runs (87 atoms): 817 to 924 s each on 16 vCPUs (AMD EPYC, Intel Xeon).", "rev-vdW-DF2 relaxation of a slab in our DFT code (64 atoms): 22 s on 16 vCPUs (AMD EPYC).", "rev-vdW-DF2 single point on a slab in our DFT code, with a search for lower electronic states, 3 runs (64 to 87 atoms): 58 to 372 s each on 16 vCPUs (AMD EPYC, Intel Xeon).", "r²SCAN+rVV10 single point on a slab in our DFT code, with a search for lower electronic states, 2 runs (64 to 87 atoms): 100 to 266 s each on 16 vCPUs (AMD EPYC, Intel Xeon).", "optB88-vdW single point on a slab in our DFT code, with a search for lower electronic states, 2 runs (64 to 87 atoms): 45 s each on 16 vCPUs (AMD EPYC).", "RPBE single point on a slab in our DFT code, with a search for lower electronic states, 2 runs (64 to 87 atoms): 26 to 42 s each on 16 vCPUs (AMD EPYC, Intel Xeon).", "searches for saddles and their ends with a learned potential, and not DFT (87 atoms): 36 s on one shared H100.", "rev-vdW-DF2 force constants of an adsorbate by finite differences in our DFT code, 4 runs (87 atoms): 410 to 1,058 s each on 16 vCPUs (AMD EPYC, Intel Xeon)."]}